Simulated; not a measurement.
{"formula": "C16H14CaO8", "space_group": "C2/c", "property": "spin–orbit splittings at the band edges", "method": {"name": "r²SCAN with spin–orbit coupling", "program": "dft", "known_error": "In our tests on 11 semiconductors with no atom heavier than tellurium, r²SCAN's split-off energies were typically 5% under the measured ones (in Carrier and Wei, arXiv:cond-mat/0403409), while its gaps are usually too narrow, and its spin splittings have had only one test against measurement (Sakano et al., arXiv:1205.3005)."}, "notes": ["The bands, and so the gap, were made self-consistent with spin–orbit coupling, with no atom moved.", "The crystal has an inversion, which with time reversal keeps every level twofold, so no band's spins are split.", "Coordinates of k are in the reciprocal axes of the conventional cell.", "The remaining notes are on the crystal's structure and ground state.", "The gap in r²SCAN+rVV10 is typically 20 to 30% too narrow, by our tests."], "values": {"r²SCAN_gap_without_the_coupling_eV": 3.14, "r²SCAN_gap_with_the_coupling_eV": 3.14, "valence_top_at": "zone-boundary point k = (0.5, 0.5, 0)", "conduction_bottom_at": "Γ", "valence_spin_splitting_meV": 0, "valence_spin_splitting_coefficient_α_eV_Å": 0, "conduction_spin_splitting_meV": 0, "conduction_spin_splitting_coefficient_α_eV_Å": 0}, "structure": {"cell": {"a": 18.269, "b": 11.159, "c": 7.776, "beta": 95.66}, "sites": [["Ca", "4e", 0, 0.0509, 0.25], ["H", "8f", 0.0284, 0.3232, 0.0685], ["H", "8f", 0.074, 0.469, 0.6236], ["H", "8f", 0.0866, 0.1716, 0.5242], ["H", "8f", 0.1273, 0.2127, 0.3661], ["H", "8f", 0.1915, 0.4044, 0.5168], ["H", "8f", 0.2137, 0.1344, 0.7644], ["H", "8f", 0.2368, 0.0487, 0.1425], ["C", "8f", 0.0791, 0.353, 0.0206], ["C", "8f", 0.0855, 0.1525, 0.8835], ["C", "8f", 0.1049, 0.469, 0.0513], ["C", "8f", 0.1177, 0.2738, 0.9243], ["C", "8f", 0.1709, 0.5058, 0.992], ["C", "8f", 0.184, 0.3109, 0.863], ["C", "8f", 0.2106, 0.4264, 0.9008], ["C", "8f", 0.229, 0.2298, 0.7679], ["O", "8f", 0.0569, 0.0958, 0.9991], ["O", "8f", 0.0793, 0.1926, 0.4011], ["O", "8f", 0.0868, 0.1122, 0.7318], ["O", "8f", 0.2186, 0.2352, 0.3039]], "relaxed_in": "r²SCAN+rVV10", "starting_structure": "a measured one from the Crystallography Open Database"}, "ground_state": {"method": "r²SCAN+rVV10", "program": "dft", "energy_above_hull_meV_per_atom": 184, "magnetic_order": "none"}, "notes_on_the_results": {"notes": ["Without the coupling, neither edge is a threefold level that lies clear of the other bands, so no split-off energy is given.", "The remaining notes are on the crystal's structure and ground state.", "Its volume ends 6% smaller than in the measured structure from which it began. The calculation leaves out thermal and zero-point expansion."]}, "run_times": {"this_property": ["r²SCAN single point, 2 runs (78 atoms): 9 s (12 k-points) and 16 s (50 k-points) on 16 vCPUs (AMD EPYC).", "r²SCAN single point with band energies, 2 runs (78 atoms, 12 k-points): 19 s (bands at 25 k-points) and 39 s (bands at 52 k-points) on 16 vCPUs (AMD EPYC).", "r²SCAN+SOC single point with band energies (78 atoms, 12 k-points, with a search for the band edges over many further k-points): 42 s on 16 vCPUs (AMD EPYC).", "Together these used 33 vCPU-minutes."]}}